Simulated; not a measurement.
{"formula": "TlCuS2", "space_group": "I-42d", "property": "relaxed structure and formation energy", "method": {"name": "r²SCAN", "program": "dft", "known_error": "On compounds other than oxides and halides in our tests, it missed measured formation enthalpies by 0.06 eV per atom and volumes by 1.6% on average. Its competing phases and elements may have used any of our builds. Put on one zero, their energies agreed within 0.13 meV per atom in nine of ten, but about one magnetic run in fifty ended in another state."}, "notes": ["A learned potential took the relaxation's first steps, and DFT finished it. No distortion of lower symmetry was looked for, except any that an order of spins or orbitals brings, so the crystal may be unstable against one.", "The values with spin–orbit coupling rest on a further run, with no atom moved. All the others leave it out.", "The hull is built from a list of measured and predicted phases of these elements, in the same method. Most of those were relaxed by a learned potential and then loosely by DFT, which in a few left the potential's cell as it was.", "In our tests the cohesive energies of 22 transition metals missed by 0.4 eV per atom on average, and a compound carries its elements' errors in proportion.", "Without spin–orbit coupling, which lowers free atoms of Tl, Pb, Bi and Po, the cohesive energy is too high.", "The formation energy is relative to hcp Tl, fcc Cu and orthorhombic S₈.", "Our list of phases has no other structure of this formula, so none was compared.", "r²SCAN puts Cu's and Ag's filled d levels too high, so such a compound's gap is typically 0.6 to 1.1 eV too narrow, and can close."], "caution": "Some of these results are doubtful; see the notes after them.", "structure": {"cell": {"a": 5.626, "c": 11.261}, "sites": [["Tl", "4a", 0, 0, 0], ["Cu", "4b", 0, 0, 0.5], ["S", "8d", 0.2966, 0.25, 0.125]], "relaxed_in": "r²SCAN", "before_relaxation": {"source": "a measured one from the Crystallography Open Database", "space_group": "I-42d", "cell": {"a": 5.591, "c": 11.193}, "sites": [["Tl", "4a", 0, 0, 0], ["Cu", "4b", 0, 0, 0.5], ["S", "8d", 0.31, 0.25, 0.125]]}}, "values": {"formation_energy_eV_per_atom": -0.321, "energy_above_hull_meV_per_atom": 1, "cohesive_energy_eV_per_atom": 3.29, "band_gap_eV": 0.0, "states_at_fermi_level_per_eV_per_atom": 0.017, "unenhanced_sommerfeld_coefficient_mJ_per_K2_per_mol_of_atoms": 0.04, "density_g_per_cm3": 6.19, "volume_Å3_per_atom": 22.28, "magnetic_order": "none", "formation_energy_with_spin_orbit_eV_per_atom": -0.312, "band_gap_with_spin_orbit_eV": 0.0, "states_at_fermi_level_with_spin_orbit_per_eV_per_atom": 0.006, "dimensions_of_bonding": 3, "is_polar": false, "nearest_neighbours_Å": {"Cu–S": 2.3, "Tl–S": 2.6}, "neighbours": {"Tl": "4 S at 2.60 Å [TlS₄ tetrahedron, angles 107 to 114°]", "Cu": "4 S at 2.30 Å [CuS₄ tetrahedron, angles 104 to 112°]", "S": "2 Cu at 2.30 Å (120° apart) and 2 Tl at 2.60 Å"}, "shortest_distances_of_other_pairs_Å": {"Tl–Cu": 3.98, "Tl–Tl": 3.98, "Cu–Cu": 3.98}, "lowest_mixture_of_other_formulas": [{"formula": "TlCu2S3", "space_group": "Cc", "share_of_atoms": 0.75, "formation_energy_eV_per_atom": -0.317, "structure_is_from": "Alexandria"}, {"formula": "Tl4S3", "space_group": "P2_1/c", "share_of_atoms": 0.188, "formation_energy_eV_per_atom": -0.382, "structure_is_from": "the Materials Project"}, {"formula": "Tl2S5", "space_group": "P2_12_12_1", "share_of_atoms": 0.062, "formation_energy_eV_per_atom": -0.201, "structure_is_from": "the Materials Project"}], "energy_above_that_mixture_meV_per_atom": 1}, "measured": ["Measured at an unlisted temperature: a = 5.591 Å and c = 11.193 Å (Hahn et al., Zeitschrift für anorganische und allgemeine Chemie 271, 153, 1953; COD 1542208). The relaxed volume is 1.9% larger. In the measured cell, the relaxed fractional coordinates put every atom within 0.08 Å of its measured place.", "Measured: density 6.32 g/cm³ (chalcopyrite).", "Measured: formation enthalpy -93.59 kJ/mol, or -0.2425 eV/atom (298 K, EMF with Cu4RbCl3I2 solid electrolyte).", "Measured: formation enthalpy -93.59 kJ/mol (298 K, EMF with Cu4RbCl3I2 solid electrolyte).", "Measured: formation enthalpy -98.61 kJ/mol (298 K, EMF with liquid electrolyte).", "Measured: volume 21.87 Å³/atom (diffraction)."], "notes_on_the_results": {"notes": ["The states at the Fermi level are averaged over about 0.1 eV. The mesh of k-points doesn't resolve so few, so they and the Sommerfeld coefficient are only rough.", "Through its 4 S, Tl shares corners with 4 Tl (Tl–S–Tl 100°) and 8 Cu. Through its 4 S, Cu shares corners with 8 Tl and 4 Cu (Cu–S–Cu 120°).", "The relaxed crystal is itself among the listed phases, one from the Materials Project, and the Materials Project or the COD lists a sample in its space group.", "No lower state came from starting with parallel spins.", "Any gap is under 0.05 eV, as the valence and conduction bands touch or nearly do.", "With spin–orbit coupling any gap is at most 0.04 eV."]}, "run_times": {"relaxation_and_ground_state": ["r²SCAN single point, 5 runs (8 atoms): from 10 s (200 k-points, light settings) to 21 s (600 k-points) on 4 vCPUs (AMD EPYC), summing to 76 s.", "r²SCAN relaxation (8 atoms, 245 k-points, 5 steps): 22 s on 4 vCPUs (AMD EPYC).", "r²SCAN single point with band energies, 3 runs (8 atoms, 245 k-points): from 13 s (bands at 3 k-points) to 26 s (bands at 114 k-points) on 4 vCPUs (AMD EPYC), summing to 54 s.", "r²SCAN single point with band energies (8 atoms, 245 k-points, bands at 392 k-points): 22 s on 16 vCPUs (AMD EPYC).", "r²SCAN single point with density of states (8 atoms, 5×5×5 k-mesh, 10×10×10 k-mesh for the density of states): 23 s on 4 vCPUs (AMD EPYC).", "r²SCAN+SOC single point with density of states (8 atoms, 5×5×5 k-mesh, 10×10×10 k-mesh for the density of states): 41 s on 16 vCPUs (AMD EPYC).", "r²SCAN+SOC single point with band energies (8 atoms, 5×5×5 k-mesh, bands at 10 k-points): 10 s on 16 vCPUs (AMD EPYC).", "Together these used 31 vCPU-minutes."]}}